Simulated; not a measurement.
{"film": "amorphous In–Ga–Zn oxide (In:Ga:Zn = 1:3:2)", "defect": "an oxygen vacancy", "series": "Oxygen vacancies in amorphous In–Ga–Zn oxide (In:Ga:Zn = 1:3:2), from site to site", "method": "Plane-wave PAW DFT in our DFT code, at the one k-point (¼, ¼, ¼) and at the film's own fixed lattice. r²SCAN found the structures, with the middle of a smooth cutoff at 330 eV in the searches and then at 540 eV. HSE06, DD-PBE0 and HISS are single points at those structures, at 510 eV. DD-PBE0 has 1/ε∞ = 0.294 of exact exchange, by the film's calculated ε∞, and HISS is a double range-separated hybrid. An even number of electrons was relaxed without spin, and then tested for a lower magnetic state in r²SCAN, but in the hybrids only at saddles with a narrow gap. \"HSE06, relaxed\" is no single point, but has each structure converged again in HSE06. At each charge DFT relaxed starting structures about the site, and for a full shell that stayed there a learned potential proposed more. The lowest form at the site was taken, which needn't be the lowest in the cell. Where hops were searched, it then settled, step by step, into any lower minimum that it reaches with its electrons kept, either over less than 0.2 eV or, if that minimum is no hop away, by a way no higher than its lowest hop. Values are for the settled form unless they say otherwise. A vacancy lies at that O site of the perfect film which is left over when all O are matched to those by the least movement, so it can move while trapped electrons stay on some of the same metals. An ionised one often settles at another site, and its main level then includes that move. Annealing, which wasn't done, would let an ionised one find lower sites and the glass close up further about it, and so raise its levels. A formation energy has the Fermi level at the conduction edge, counts O from ½O₂ and H from ½H₂ at rest, and has Kumagai and Oba's correction for a charge's images. A level (q/q′) is the Fermi level at which those charges tie. Levels are counted from the same method's conduction edge in the perfect cell, with its atoms at rest, so a negative one is in the gap and a positive one in the band. That edge is at Γ, from a 2×2×2 mesh. Electrons that spread over more than a quarter of the atoms are the band's, and give no value. Atoms' shares and charges, lengths and harmonic wavenumbers are r²SCAN's. A free energy adds the ideal gas and three modes for each atom that comes or goes, and no other change in the film's vibrations or edges. To see whether the glass itself had relaxed, each full shell's form was undone, with any missing O put back in the best of up to 25 holes. A form one hop away wasn't, and may include such a gain. It's the end of one of the lowest few hops, and others may end lower. In, Ga and Zn count as bonded to O within 2.65, 2.35 and 2.5 Å, and to H within 2.45, 2.2 and 2.25. A bond to O is broken or made if it passes that by 0.15 Å on both sides. Coordinates are in Å from the O, the vacant site, the H or the middle of two H.", "film's_making": "The film is modelled by 8 cubic, periodic and stoichiometric cells of 168 atoms, with no surface and no hydrogen of their own. A learned potential cooled each from a melt, at 10 K/ps from 1,900 to 700 K, at no pressure. r²SCAN relaxed the cells to zero pressure, though a cube keeps a shear stress of about 1 GPa, and aged them: it put a vacancy (neutral, and +2) or a proton at each O, or a hydride beside each metal atom, relaxed, undid that and relaxed again, and kept any form that was over 0.04 eV lower with no O–O or metal–metal bond. A wider search can still find lower ones. A sputtered or ALD film isn't made so, and its structure may differ.", "known_errors": "At 34 sites r²SCAN's search was repeated with twice the effort and another seed. Of their 60 forms, 49 kept their energy within 0.05 eV. Seven came out lower, by up to 0.4 eV (about 30% of r²SCAN's gap), and four higher, by up to 0.75. Forms in five compositions were relaxed again in cells eight times as large, in r²SCAN at the lower cutoff and with no new search. Some bare vacancies then gave their electrons to the band, and fell by 0.4 to 1.5 eV (30% of r²SCAN's gap or more), so the small cell can hold forms that a film wouldn't. They were all three neutral ones whose filled level lay within 0.3 eV of the conduction edge, three of 13 from there to 0.7, and seven of nine at +1 within 0.6, but none of 13 deeper forms. With electrons kept at the defect, 39 levels moved by 0.05 eV (root mean square; 4% of that gap), and 81 formation energies by 0.06, but 20 others, in which more than five atoms move over 0.5 Å, by 0.18 (15%). At the same structures, 16 r²SCAN levels differed in VASP by 0.04 eV, and 40 formation energies by 0.07 (root mean squares; 3 and 5% of the gap). From each method's conduction edge, 29 levels lay on average 0.57 eV higher in r²SCAN than in the RPA with G₀W₀'s edge, and 0.40 higher in HSE06 (19 and 14% of G₀W₀'s gap). DD-PBE0's and HISS's differed from the RPA's by 2 and 5% of it (root mean squares), though their gaps are 17% wider. Where the ionised vacancy barely stays at its site, how far it settles depends on the search. ", "lab_check": "We found no measured thermodynamic level or formation energy of this defect in an amorphous film, so those and their trends with composition are unchecked. In crystalline ZnO, each method makes the vacancy deep, with no stable +1 charge, as is observed. Its filled level's depth there was 32% (1.0 eV) less than its absorption peak's energy in HSE06, which misses our bar of 0.8 eV, and 9 to 11% less in DD-PBE0 and HISS. With no bar set, 53 neutral vacancies' filled levels in amorphous InGaZnO₄ were compared with the mean optical depths of states in two sorts of transistor, which were put down to vacancies only by comparison with DFT. On average HSE06's were 17 and 31% too shallow, DD-PBE0's 36 and 13% too deep, and HISS's within 15%. HSE06's gap of amorphous InGaZnO₄ is 21% under measured ones, and DD-PBE0's and HISS's are 8 to 9% over.", "cell": {"atoms": "In12 Ga36 Zn24 O96", "side_Å": 12.81, "film's_density_g/cm³": 5.48}, "site": "cell 2, site 167 (InGaZn), an O that was chosen at random, apart from its cell's others, but its defect then led to a lower form of the cell, in which it needn't be a typical one", "that_O_in_the_perfect_film": {"its_metals_(and_how_many_O_each_has)": "Ga at 1.85 Å (4 O), Zn at 1.86 Å (4 O), In at 2.16 Å (6 O)", "Bader_charge_e": -1.29, "electron's_potential_energy_over_the_mean_at_O_eV": 0.18, "atoms_within_3.5_Å_xyz": "O 0.00 0.00 0.00; Ga -1.76 0.57 0.00; Zn 0.38 -1.60 -0.87; In 1.53 1.07 1.09; O 0.41 0.50 2.78; O -1.54 2.28 0.78; O -2.80 -1.02 0.27; O -2.36 0.60 -1.77; O 1.82 -2.49 0.07; Zn 0.02 -1.38 2.92; O 2.94 1.65 -0.30; O -0.46 2.80 -1.87"}, "cell's_gap_eV": {"r²SCAN": 1.68, "HSE06": 2.84, "DD-PBE0": 3.97, "HISS": 3.75, "HSE06, relaxed": 2.89}, "calculated_static_permittivity_in_the_correction": 11.3, "charges": [{"charge": "+2", "starting_structures": "26, of which 2 went to another place or bonding", "film's_change": {"furthest_move": "Zn by 1.72 Å", "move_over_0.5_Å": "4 Zn, 2 Ga, 4 O and 2 In", "bonds_broken": "3 In–O, 2 Ga–O and 3 Zn–O", "bonds_made": "2 In–O, 3 Ga–O and 3 Zn–O"}, "atoms_within_3.5_Å_xyz": "In 1.20 1.61 0.98; O -1.21 1.96 0.81; Ga -2.42 0.71 0.13; O 0.57 0.36 2.46; Zn 0.54 -1.57 2.07; O 1.38 -2.28 0.42; O -2.32 0.63 -1.71; Zn 2.04 -1.81 -1.30; O -2.88 -1.09 0.31; O 2.57 1.76 -0.54; O -0.34 2.91 -1.77", "formation_energy_eV": {"r²SCAN": 3.25, "HSE06": 3.54, "DD-PBE0": 4.56, "HISS": 4.7, "HSE06, relaxed": 3.58}, "of_which_the_images'_correction_in_r²SCAN_eV": 0.36, "a_lower_form_one_hop_away": {"hop": "the vacancy moves", "barrier_in_r²SCAN_eV": 0.52, "formation_energy_eV": {"r²SCAN": 2.78, "HSE06": 3.05, "DD-PBE0": 4.07, "HISS": 4.1, "HSE06, relaxed": 3.09}}}, {"charge": "+1", "starting_structures": "6, of which 4 gave electrons to the conduction band", "trapped_electrons": {"of_the_highest_filled_level": "In with 5 O has 21% (and gains 0.37 e), Zn with 3 O has 19% (and gains 0.21 e)", "closest_of_those_metals": "In–Zn at 3.33 Å, against 3.50 in the perfect film"}, "film's_change": {"furthest_move": "Zn by 1.25 Å", "move_over_0.5_Å": "1 Zn and 1 Ga", "bonds_broken": "1 Zn–O", "bonds_made": "1 Ga–O and 1 Zn–O"}, "trapped_electrons'_Kohn–Sham_level_eV": {"r²SCAN": -0.43, "HSE06": -0.87, "DD-PBE0": -1.81, "HISS": -1.33, "HSE06, relaxed": -1.08}, "formation_energy_eV": {"r²SCAN": 3.88, "HSE06": 4.0, "DD-PBE0": 4.55, "HISS": 4.8, "HSE06, relaxed": 4.02}, "of_which_the_images'_correction_in_r²SCAN_eV": 0.12}, {"charge": "0", "starting_structures": "27", "trapped_electrons": {"of_the_highest_filled_level": "Zn with 2 O has 26% (and gains 0.57 e), In with 5 O has 18% (and gains 0.58 e)", "closest_of_those_metals": "Zn–In at 2.72 Å, against 3.50 in the perfect film"}, "film's_change": {"furthest_move": "Zn by 0.84 Å", "move_over_0.5_Å": "1 Zn, 1 Ga and 1 O", "bonds_broken": "1 Zn–O", "bonds_made": "1 Ga–O"}, "atoms_within_3.5_Å_xyz": "Zn 0.97 -1.00 -0.90; In 1.58 0.94 0.89; Ga -2.47 0.78 0.11; O -1.40 2.17 0.76; O 0.40 0.45 2.67; O -2.40 0.64 -1.73; O -2.88 -1.04 0.29; O 1.87 -2.46 0.07; Zn 0.04 -1.41 2.91; O 0.42 -2.02 -2.56; O -0.40 2.77 -1.94", "trapped_electrons'_Kohn–Sham_level_eV": {"r²SCAN": -0.76, "HSE06": -1.35, "DD-PBE0": -2.33, "HISS": -1.86, "HSE06, relaxed": -1.4}, "formation_energy_eV": {"r²SCAN": 3.61, "HSE06": 3.44, "DD-PBE0": 3.53, "HISS": 3.89, "HSE06, relaxed": 3.44}}], "level_(+2/0)_from_the_conduction_edge_eV": {"r²SCAN": 0.18, "HSE06": -0.05, "DD-PBE0": -0.51, "HISS": -0.4, "HSE06, relaxed": -0.07}, "that_level_with_the_lower_forms_one_hop_away_eV": {"r²SCAN": 0.42, "HSE06": 0.2, "DD-PBE0": -0.27, "HISS": -0.1, "HSE06, relaxed": 0.18}, "stable_charge_at_the_conduction_edge,_before_any_hop": {"r²SCAN": "+2", "HSE06": "0", "DD-PBE0": "0", "HISS": "0", "HSE06, relaxed": "0"}, "those_methods_agree_on_it": false, "levels_with_every_charge_at_the_chosen_site_eV": {"(+2/+1)": {"r²SCAN": 0.63, "HSE06": 0.46, "DD-PBE0": -0.01, "HISS": 0.1, "HSE06, relaxed": 0.44}, "(+1/0)": {"r²SCAN": -0.27, "HSE06": -0.55, "DD-PBE0": -1.02, "HISS": -0.9, "HSE06, relaxed": -0.58}}, "correlation_energy_U_there,_the_second_electron's_level_less_the_first's_eV": {"r²SCAN": -0.9, "HSE06": -1.01, "DD-PBE0": -1.01, "HISS": -1.0, "HSE06, relaxed": -1.02}, "notes": ["Adding this defect and undoing it lowered the cell by 0.32 eV in r²SCAN, so the search began again from the lower cell, in which the chosen O may have moved, and all values are counted from that.", "At charge +2, the film doesn't go back once the defect is undone, but in r²SCAN stays 0.47 eV over where it began.", "At charge +1, in r²SCAN, the highest filled level lies over the conduction edge or within 0.6 eV of it, so in a larger cell the band may take its electrons.", "In HSE06 and relaxed HSE06, the other charge is the stable one after that hop."], "note_on_the_runs": "A run of rough relaxations has up to four, with the time of all and the steps of the longest.", "run_times": ["rough r²SCAN relaxations of a search, in our DFT code, 58 runs (167 to 168 atoms): 31 to 648 s each on 8 vCPUs (AMD EPYC, Intel Xeon).", "relaxations with a learned potential, and not DFT, 4 runs (167 atoms): 5 to 9 s each on one shared H100.", "r²SCAN relaxation and single point, in our DFT code, 6 runs (167 to 168 atoms): 171 to 600 s each on 8 vCPUs (AMD EPYC, Intel Xeon).", "single points in HSE06, DD-PBE0, HISS, with the search for lower states, in our DFT code, 4 runs (167 to 168 atoms): 35 to 132 s each on one H200.", "HSE06 relaxation and single point, in our DFT code, 4 runs (167 to 168 atoms): 23 to 43 s each on one H200.", "rough r²SCAN relaxations of a search, in our DFT code, 3 runs (167 atoms): 351 to 1,262 s each on 4 vCPUs (AMD EPYC, Intel Xeon).", "the molecule O₂ in each method, in our DFT code (2 atoms): 68 s on one H200.", "r²SCAN force constants by finite differences, in our DFT code (168 atoms): 233 s on 8 vCPUs (AMD EPYC).", "single points in r²SCAN, HSE06, DD-PBE0, HISS, with the search for lower states, in our DFT code (168 atoms): 143 s on one H200.", "single points in HSE06, with the search for lower states, in our DFT code (168 atoms): 39 s on one H200."]}